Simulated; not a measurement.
{"formula": "BiB3O6", "space_group": "P2_1/c", "property": "Seebeck coefficient against doping and temperature", "of": {"carriers": "holes"}, "method": {"name": "Boltzmann equation at a constant relaxation time, on HSE06's bands with spin–orbit coupling, as our own script fitted them to its levels and r²SCAN's", "program": "The DFT code and BoltzTraP2 26.3.1", "known_error": "In our only tests with gaps over 1 eV in r²SCAN, on three oxides and TiCoSb, whose gaps reach 2.2 eV, it fell short of all 14 measured coefficients, typically by a third. Our checks add no k-points between the lines that a note describes, so a value can occasionally be off by several times what they show, above all where many bands cross near an edge, as in a supercell."}, "notes": ["Each mass is that of one parabolic band with as many holes and the same conductivity or Seebeck coefficient.", "While one sign of carrier conducts, the coefficient depends on how the relaxation time changes with energy, and not on its length. The second set of values has scattering in proportion to the density of states, which in doped crystals missed measurements by more, nearly always falling short, and sometimes had the wrong sign.", "The highest power factor is sought among the dopings of 10¹⁷ to 10²¹ per cm³ that give the coefficient the carriers' own sign, and leave the Fermi level within 0.5 eV of the gap.", "Doping only moves the Fermi level in the static crystal's bands, which is crude at 10²¹ per cm³. Phonon drag and polarons are left out, and whether the crystal can be so doped or so heated isn't calculated.", "The remaining notes are on the crystal's structure and ground state.", "With spin–orbit coupling a gap in r²SCAN is usually too narrow, so it needn't be nearer the real one than the gap without."], "caution": "Some of these results are doubtful; see the notes after them.", "values": {"net_doping_per_cm3": [1e+18, 1e+19, 1e+20, 1e+21], "seebeck_coefficient_microvolt_per_K": {"300 K": [612, 413, 216, 49], "600 K": [674, 476, 278, 92], "900 K": [711, 512, 314, 122]}, "seebeck_coefficient_with_scattering_by_density_of_states_microvolt_per_K": {"300 K": [598, 400, 204, 37], "600 K": [657, 459, 261, 70], "900 K": [688, 490, 291, 93]}, "seebeck_coefficient_by_axis_microvolt_per_K": {"best conducting": {"300 K": [614, 415, 218, 50], "600 K": [676, 477, 279, 92], "900 K": [711, 513, 315, 121]}, "second": {"300 K": [610, 412, 215, 47], "600 K": [671, 473, 275, 87], "900 K": [706, 508, 309, 116]}, "third": {"300 K": [557, 359, 167, null], "600 K": [659, 461, null, null], "900 K": [764, 566, 374, null]}}, "conductivity_over_relaxation_time_1e18_per_ohm_m_s": {"300 K": [0.018, 0.18, 1.8, 15], "600 K": [0.016, 0.16, 1.6, 14], "900 K": [0.014, 0.14, 1.4, 12]}, "conductivity_over_relaxation_time_by_axis_1e18_per_ohm_m_s": {"best conducting": {"300 K": [0.038, 0.38, 3.7, 32], "600 K": [0.035, 0.35, 3.4, 30], "900 K": [0.031, 0.31, 3.1, 27]}, "second": {"300 K": [0.015, 0.15, 1.5, 12], "600 K": [0.013, 0.13, 1.3, 11], "900 K": [0.012, 0.12, 1.1, 9.6]}, "third": {"300 K": [0.0011, 0.01, 0.088, null], "600 K": [0.0007, 0.0069, null, null], "900 K": [0.00067, 0.0067, 0.066, null]}}, "fermi_level_below_the_valence_band_top_eV": {"300 K": [-0.13, -0.07, 0.0, 0.14], "600 K": [-0.3, -0.18, -0.05, 0.13], "900 K": [-0.49, -0.31, -0.13, 0.11]}, "conductivity_mass_in_electron_masses": {"300 K": [1.6, 1.6, 1.6, 1.9], "600 K": [1.7, 1.7, 1.8, 2.0], "900 K": [2.0, 2.0, 2.0, 2.3]}, "seebeck_mass_in_electron_masses": {"300 K": [2.5, 2.5, 2.4, 1.7], "600 K": [2.0, 2.0, 2.0, 1.6], "900 K": [1.8, 1.8, 1.8, 1.5]}, "highest_power_factor_over_relaxation_time_1e10_W_per_m_K2_s": {"300 K": 8.8, "600 K": 16, "900 K": 21}, "doping_at_that_power_factor_per_cm3": {"300 K": 2e+20, "600 K": 3e+20, "900 K": 5e+20}, "seebeck_coefficient_at_that_power_factor_microvolt_per_K": {"300 K": 171, "600 K": 174, "900 K": 181}, "gap_of_these_bands_eV": 4.61}, "structure": {"cell": {"a": 4.425, "b": 6.735, "c": 14.001, "beta": 95.59}, "sites": [["Bi", "4e", 0.2206, 0.2017, 0.069], ["B", "4e", 0.1216, 0.081, 0.3599], ["B", "4e", 0.1726, 0.6899, 0.7476], ["B", "4e", 0.3436, 0.7409, 0.088], ["O", "4e", 0.0635, 0.1816, 0.2672], ["O", "4e", 0.158, 0.5632, 0.0936], ["O", "4e", 0.233, 0.6187, 0.8406], ["O", "4e", 0.2338, 0.6306, 0.506], ["O", "4e", 0.3413, 0.1891, 0.4273], ["O", "4e", 0.346, 0.6393, 0.6763]], "relaxed_in": "r²SCAN", "starting_structure": "a calculated one from the Materials Project"}, "ground_state": {"method": "r²SCAN", "program": "dft", "energy_above_hull_meV_per_atom": 6, "magnetic_order": "none"}, "notes_on_the_results": {"notes": ["The bands are r²SCAN's, corrected by a fit to HSE06's own levels at 38 k-points. Near the edges the fit misses a point that is left out of it by about 5 meV, on average.", "The bands have a gap of 4.61 eV, against a gap of 3.77 eV in r²SCAN with spin–orbit coupling.", "The sums count the calculated bands' states within 1.2 eV of the band edges, with BoltzTraP2's limit on the Fermi function's argument (fd._FD_XMAX) set to 60. For the second set, our script finds the mean squared velocity at each energy in bins of 0.005 meV, on up to eight randomly shifted k-meshes.", "BoltzTraP2 interpolated the bands from 552 k-points that symmetry leaves distinct, and misses further points near the edges by about 1 meV. The crystal's lattice planes lie up to 13.9 Å apart, so each k-point near a band edge was put on a line of 16 across the zone, at right angles to those planes. As a check, the sums were repeated with lines of half as many, and with a Fourier series that is smoother from one line to the next, each time with other random shifts. That changes the given tables of Seebeck coefficients and conductivities by 5% or less, with a coefficient's size taken as at least 86 μV/K and at most 500. Any that it changes by over 5%, or doesn't give, is null, as is an axis's coefficient wherever its conductivity is. So is any mass or power factor that rests on one, or itself changes by over 10%, or whose best doping isn't settled. The values along an axis are null wherever it conducts under 2% as well as the best, since the fit's errors of a few meV can exceed the bands' own dispersion along it.", "The values without an axis are for grains of all orientations side by side. In so low a symmetry the axes are the conductivity's principal ones, which are found anew at each doping and temperature. It can conduct under 5% as well along the third as it does at best, so the coefficient there is of little use.", "The remaining notes are on the crystal's structure and ground state.", "The crystal lies 6 meV per atom above another structure of this formula, one from the Materials Project in space group Pca2_1.", "Without spin–orbit coupling, a wide gap in r²SCAN of an oxide of Bi is typically within about 10% of the measured edge of absorption."]}, "run_times": {"this_property": ["r²SCAN+SOC single point with band energies, 7 runs (40 atoms, 30 k-points): from 19 s (bands at 13 k-points) to 1.8 min (bands at 40 k-points) on 16 vCPUs, summing to 7.0 min.", "Gaussian-process model of a hybrid's correction to the bands, 3 runs: 2 s each on 4 vCPUs (AMD EPYC), summing to 6 s.", "HSE06+SOC single point with band energies, 5 runs (40 atoms, 18 k-points, bands at 6 k-points, light settings): 4.0 to 6.6 min each on 16 vCPUs (Intel Xeon), summing to 27 min.", "r²SCAN+SOC single point with band energies, 7 runs (40 atoms, 30 k-points): from 79 s to 4.9 min (both of those: bands at 61 k-points) on 16 vCPUs (Intel Xeon), summing to 14 min.", "BoltzTraP2, band interpolation and Boltzmann transport, 3 runs (40 atoms, 16 bands): from 20 s (280 irreducible k-points) to 27 s (552 irreducible k-points) on 4 vCPUs (AMD EPYC), summing to 71 s.", "Together these used 13 vCPU-hours."]}}